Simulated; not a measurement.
{"formula": "SrPdGaSi2", "space_group": "I-4m2", "property": "optical response and colour of a metal", "method": {"name": "r²SCAN", "program": "dft", "known_error": "In our tests on 21 metals, its reflectance near 633 nm missed the measured one by 4 percentage points in the median, but by 19 to 28 in copper, TiN and AuAl₂, and in an earlier test by 38 in VN."}, "notes": ["The spectrum is that of independent particles, without local fields or spin–orbit coupling. The free electrons' damping isn't calculated, but taken as 0.1 eV. The transitions between bands are smeared by 0.1 eV, and their lifetimes, which would smooth peaks and dips, are left out.", "A reflectance is a flat surface's at normal incidence, and the colour is that of its mirror reflection in daylight. They and ε are means over polarisations. The film is free-standing and has that mean ε, and the sunlight is AM1.5G. The sphere is far smaller than the wavelength, and a value for a range is a mean over photon energy. The dip is the lowest clear local minimum from 390 to 750 nm, and its place is only rough.", "The lowest plasmon is taken as the first energy at which ε₁ rises through zero with an ε₂ under 2, or under 5 if that zero is sharp. The strongest peak of energy loss can lie far higher. Over 8 eV ε₁ often grazes zero, so the plasmon can be many eV wide, and another zero could have counted. Its energy hasn't been tested against measurement."], "values": {"unscreened_plasma_energy_of_free_electrons_eV": 4.53, "least_unscreened_plasma_energy_over_polarisations_eV": 3.64, "polarisation_of_plasmon_and_onset": "across c", "lowest_plasmon_eV": 14.51, "interband_onset_eV": null, "reflectance_percent": {"450 nm": 50, "550 nm": 49, "633 nm": 47, "650 nm": 46}, "permittivity_at_633_nm": {"ε1": 5.0, "ε2": 17}, "dip_in_reflectance": {"wavelength_nm": 660, "reflectance_percent": 46}, "interband_ε2": {"0.5 eV": 14, "0.75 eV": 28, "1 eV": 19, "1.25 eV": 12, "1.5 eV": 23, "2 eV": 17, "3 eV": 18, "5 eV": 7.5}, "colour_CIELAB": {"L*": 75, "a*": -1, "b*": -2, "C*": 2}, "sunlight_absorbed_by_an_opaque_piece_percent": 47, "daylight_through_a_10_nm_film_percent": 25, "width_of_hyperbolic_range_eV": 0.0, "absorption_of_a_small_sphere_in_water_um2_per_um3": {"400 to 700 nm": 13, "700 to 1350 nm": 7.0}, "mean_interband_ε2_from_800_to_2500_nm": 21}, "structure": {"cell": {"a": 4.251, "c": 10.342}, "sites": [["Sr", "2a", 0, 0, 0], ["Pd", "2c", 0, 0.5, 0.25], ["Ga", "2d", 0, 0.5, 0.75], ["Si", "4e", 0, 0, 0.3829]], "relaxed_in": "r²SCAN", "starting_structure": "a calculated one from the Alexandria database"}, "ground_state": {"method": "r²SCAN", "program": "dft", "energy_above_hull_meV_per_atom": 7, "magnetic_order": "none"}, "notes_on_the_results": {"notes": ["The free electrons' plasma energy is 4.53 eV (4.9 across c and 3.6 along c). The plasmon is given for light polarised across c, where the crystal conducts best. That polarisation's ε₁ first rises through zero at 1.39 eV, but with an ε₂ of 11 that is too damped to count as a plasmon. The lowest zero that is sharp, or has little loss, is the plasmon at 14.51 eV.", "Up to 8 eV, the mean ε₂ of the transitions between bands has local peaks of 33 at 0.7 eV and 23 at 1.6 eV. For light polarised across c, the ε₂ of the transitions between bands is already over 1 at 0.3 eV, the lowest energy that is looked at, so no onset is given. A clear window, in which it stays under 1 just above the plasmon, is looked for only where the plasmon lies under 5 eV.", "At 633 nm, by axis, ε is 9.0 + 12i across c and −3.0 + 25i along c. Depending on the polarisation, it reflects 40% across c and 59% along c, a contrast of 19 points.", "The absorption of a small sphere of it in water has no strong, clear peak between 0.5 and 5 eV, but rises to 60 μm² per μm³ by 5 eV. The sphere's plasmon needs ε₁ near −3.5 and a small ε₂.", "From 1.74 eV to 2.64 eV, ε₁ is negative for one polarisation and positive for another, and that is the widest of several such stretches. But to count as hyperbolic it has to be larger in size than ε₂ in both, and no such range is 0.05 eV wide. Within that stretch it comes nearest at 2.00 eV, where ε is 9.6 + 13i across c and −3.0 + 24i along c."]}, "run_times": {"this_property": ["r²SCAN single point with independent-particle optics (5 atoms, 600 k-points, 63 bands, k·p interpolation between the k-points): 49 s on 4 vCPUs (AMD EPYC)."]}}